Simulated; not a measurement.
{"formula": "Gd2Si4CN6", "space_group": "P2_1/c", "property": "refractive index and optical absorption", "method": {"name": "r²SCAN by independent particles, moved to HSE06's gap, without excitons, local fields, phonons or spin–orbit coupling", "program": "dft", "known_error": "We have no test on magnets, and in our tests on 54 other crystals with direct gaps over 1.2 eV, it missed the refractive index measured below the gap by 3% on average."}, "notes": ["In a magnet one shift for all transitions is crude, and those within an ion's own shell, which colour many such crystals, are missing. r²SCAN misplaces the f levels of Gd, so the transitions from or to them are unreliable.", "Coordinates of k are in the reciprocal axes of the conventional cell.", "The remaining notes are on the crystal's structure and ground state.", "The gap in r²SCAN is typically 20 to 30% too narrow, by our tests.", "r²SCAN can choose the wrong magnetic order, or give one to a crystal that really has none."], "caution": "The crystal's structure or ground state is in some doubt; see the notes after the results.", "structure": {"cell": {"a": 5.953, "b": 9.961, "c": 11.951, "beta": 119.62}, "sites": [["Gd", "4e", 0.1612, 0.0882, 0.4212], ["Gd", "4e", 0.1665, 0.0615, 0.9032], ["Si", "4e", 0.1749, 0.2298, 0.6604], ["Si", "4e", 0.3038, 0.7096, 0.8243], ["Si", "4e", 0.3367, 0.7091, 0.5785], ["Si", "4e", 0.4908, 0.5196, 0.2471], ["C", "4e", 0.4767, 0.7076, 0.2441], ["N", "4e", 0.0019, 0.2064, 0.0043], ["N", "4e", 0.0134, 0.2355, 0.2449], ["N", "4e", 0.1971, 0.0565, 0.6395], ["N", "4e", 0.2742, 0.5387, 0.7862], ["N", "4e", 0.439, 0.542, 0.6036], ["N", "4e", 0.4649, 0.7257, 0.989]], "relaxed_in": "r²SCAN", "starting_structure": "a calculated one from the Materials Project"}, "values": {"refractive_index_at_long_wavelengths": 2.25, "electronic_permittivity": 5.06, "refractive_index_at_589_nm": 2.31, "refractive_index_at_589_nm_by_polarisation": {"along b": 2.29, "at 41° from a": 2.31, "at 11° from c": 2.32}, "birefringence_at_long_wavelengths": 0.028, "birefringence_at_589_nm": 0.031, "abbe_number": 30, "onset_of_direct_absorption_at_1_per_μm_eV": 4.41, "onset_above_band_gap_eV": 0.17, "onset_of_direct_absorption_at_10_per_μm_eV": 4.77, "direct_absorption_at_589_nm_per_μm": 0, "efficiency_of_an_ideal_solar_cell_0.5_μm_thick_by_direct_absorption_percent": 0.0}, "ground_state": {"method": "r²SCAN", "program": "dft", "energy_above_hull_meV_per_atom": 0, "magnetic_order": "antiferromagnetic", "kind_of_order_is_decided_in_this_method": false}, "notes_on_the_results": {"notes": ["Every transition is moved up by 0.96 eV, which makes the least direct gap 4.29 eV, as in HSE06. The band gap in HSE06 is 4.25 eV, and without phonons nothing is absorbed between the two.", "The transition across r²SCAN's least direct gap, at a point near k = (0.03, 0, 0.08), is forbidden or nearly so: its Kane energy 2|p|²/m is under 0.01 eV. The first transition at that point whose mean Kane energy is 1 eV or more lies 1.29 eV higher.", "Some polarisation reaches 1 per μm at 4.35 eV, and at 4.47 eV all of them do, a spread of 0.11 eV. The first polarisation lies at 12° from a and the last nearly perpendicular to the ab plane, 82° apart.", "Up to 11 eV, the mean ε₂, smoothed by 0.1 eV, has a peak of 7.6 at 9.6 eV.", "The onsets share the error of HSE06's gap. In our tests on crystals other than halides to which it gave 4 to 6 eV, HSE06 missed 14 measured band gaps by 0.4 eV on average, nearly always too narrow, and 28 edges of absorption by as much, either way.", "The remaining notes are on the crystal's structure and ground state.", "The magnetic order is undecided, since the lowest states are too close to rank with confidence."]}, "run_times": {"this_property": ["HSE06 single point with band energies (52 atoms, 8 k-points, bands at 5 k-points, spin-polarised): 2.7 min on 16 vCPUs (AMD EPYC).", "r²SCAN single point with independent-particle optics (52 atoms, 60 k-points, 30-point k-mesh for the optics, 408 bands, k·p interpolation between the k-points, spin-polarised): 4.9 min on 16 vCPUs (AMD EPYC).", "r²SCAN single point with independent-particle optics (52 atoms, 60 k-points, 1 k-point for the optics, 173 empty bands, spin-polarised): 5.6 min on 16 vCPUs (AMD EPYC).", "Together these used 3.5 vCPU-hours."]}}